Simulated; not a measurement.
{"formula": "SrNi2(PO4)2", "space_group": "R-3", "property": "effective masses", "method": {"name": "r²SCAN+U without spin–orbit coupling or phonons, as the bare bands' conductivity masses, averaged over each edge's carriers at 300 K", "program": "The DFT code and BoltzTraP2 26.3.1"}, "notes": ["A carrier's mass is the harmonic mean over directions.", "The distance to the next band is the least at one k-point, among the states within 0.1 eV of the edge.", "The moments are held in their order, which a real crystal may have lost at 300 K. Another order, even of nearly the same energy, can halve or double a heavy mass.", "Values are capped at 50 mₑ. A heavier mass is only rough, and the interpolation's noise can make it far too light.", "These masses can depend strongly on the U, and with the same U two codes differed by a quarter in one of our tests. Real carriers in such a crystal may hop as small polarons, which are left out.", "Coordinates of k are in the reciprocal axes of the conventional cell.", "The remaining notes are on the crystal's structure and ground state.", "In our tests on oxides of divalent Mn or Ni, the gap in r²SCAN with a U was mostly too narrow, by up to 1.8 eV.", "r²SCAN+U can choose the wrong magnetic order, or give one to a crystal that really has none."], "caution": "Some of these results are doubtful; see the notes after them.", "structure": {"cell": {"a": 4.778, "c": 22.12}, "sites": [["Sr", "3a", 0, 0, 0], ["Ni", "6c", 0, 0, 0.1698], ["P", "6c", 0, 0, 0.4219], ["O", "6c", 0, 0, 0.3537], ["O", "18f", 0.0127, 0.3146, 0.5551]], "relaxed_in": "r²SCAN+U (U = 2.4 eV on Ni)", "starting_structure": "a calculated one from the Open Quantum Materials Database"}, "values": {"electron_mass_mₑ": "over 50", "electron_masses_by_direction_mₑ": {"in the ab plane": 44, "along c": "over 50"}, "electron_density_of_states_mass_mₑ": 35, "effective_density_of_conduction_states_at_300_K_per_cm3": 5.1e+21, "conduction_bottom_at": "near k = (0.64, −0.32, 0.28)", "distance_to_the_next_conduction_band_of_its_spin_eV": 0.0, "hole_mass_mₑ": 6.4, "hole_masses_by_direction_mₑ": {"in the ab plane": 4.9, "along c": 16}, "hole_density_of_states_mass_mₑ": 14, "effective_density_of_valence_states_at_300_K_per_cm3": 1.3e+21, "valence_top_at": "near k = (0.64, −0.32, 0.28)", "distance_to_the_next_valence_band_of_its_spin_eV": 0.0}, "ground_state": {"method": "r²SCAN+U", "program": "dft", "energy_above_hull_meV_per_atom": 0, "magnetic_order": "antiferromagnetic"}, "notes_on_the_results": {"notes": ["Electrons, whose edge lies at a point near k = (0.64, −0.32, 0.28): 43.6 mₑ in the ab plane and 470 along c, with a harmonic mean of 63. Their density-of-states mass, with all bands and valleys, is 34.7 mₑ. At the edge's own wavevector, the next band of its spin lies 0.14 eV higher. Among the states within 0.1 eV of the edge, that vertical distance falls to zero.", "The remaining notes are on the crystal's structure and ground state.", "In rougher runs, whose k-points may differ, another magnetic order lies only 0.3 meV per Ni above the one that is given, and has a gap in r²SCAN+U that is about 0.3 eV narrower."], "on_the_method": {"known_error": "We have no test on magnets or on bands as narrow as its electrons' and holes', whose masses depend strongly on the functional and the U, and whose real carriers often hop as small polarons."}}, "run_times": {"this_property": ["r²SCAN+U single point with band energies, 6 runs (13 atoms, 256 k-points, spin-polarised): from 15 s (bands at 2 k-points) to 47 s (bands at 320 k-points) on 16 vCPUs (AMD EPYC), summing to 2.9 min.", "BoltzTraP2, band interpolation and Boltzmann transport (13 atoms, 12 bands, 508 irreducible k-points): 12 s on 4 vCPUs (AMD EPYC).", "Together these used 47 vCPU-minutes."]}}